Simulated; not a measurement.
{"formula": "Rb2PbCdBr6", "space_group": "Fm-3m", "property": "spin–orbit splittings at the band edges", "method": {"name": "r²SCAN with spin–orbit coupling", "program": "dft", "known_error": "In our tests on 11 semiconductors with no atom heavier than tellurium, r²SCAN's split-off energies were typically 5% under the measured ones (in Carrier and Wei, arXiv:cond-mat/0403409), while its gaps are usually too narrow, and its spin splittings have had only one test against measurement (Sakano et al., arXiv:1205.3005)."}, "notes": ["The bands, and so the gap, were made self-consistent with spin–orbit coupling, with no atom moved.", "The crystal has an inversion, which with time reversal keeps every level twofold, so no band's spins are split.", "The remaining notes are on the crystal's structure and ground state.", "Without spin–orbit coupling, the gap in r²SCAN+rVV10 of a halide of Tl or Pb is typically about 10% too narrow.", "With spin–orbit coupling a gap in r²SCAN+rVV10 is usually too narrow, so it needn't be nearer the real one than the gap without."], "structure": {"cell": {"a": 11.321}, "sites": [["Rb", "8c", 0.25, 0.25, 0.25], ["Pb", "4a", 0, 0, 0], ["Cd", "4b", 0.5, 0.5, 0.5], ["Br", "24e", 0.2589, 0, 0]], "relaxed_in": "r²SCAN+rVV10", "starting_structure": "a calculated one from the Alexandria database"}, "values": {"r²SCAN_gap_without_the_coupling_eV": 2.25, "r²SCAN_gap_with_the_coupling_eV": 2.05, "valence_top_at": "X", "conduction_bottom_at": "L", "valence_spin_splitting_meV": 0, "valence_spin_splitting_coefficient_α_eV_Å": 0, "conduction_spin_splitting_meV": 0, "conduction_spin_splitting_coefficient_α_eV_Å": 0}, "ground_state": {"method": "r²SCAN+rVV10", "program": "dft", "energy_above_hull_meV_per_atom": 65, "magnetic_order": "none"}, "notes_on_the_results": {"notes": ["Without the coupling, neither edge is a threefold level that lies clear of the other bands, so no split-off energy is given."]}, "run_times": {"this_property": ["r²SCAN single point, 2 runs (10 atoms): 6 s (3×3×3 k-mesh) and 11 s (5×5×5 k-mesh) on 4 vCPUs (Intel Xeon).", "r²SCAN single point with band energies, 3 runs (10 atoms, 3×3×3 k-mesh): from 13 s (bands at 22 k-points) to 26 s (bands at 31 k-points) on 4 vCPUs (Intel Xeon), summing to 55 s.", "r²SCAN+SOC single point with band energies (10 atoms, 3×3×3 k-mesh, with a search for the band edges over many further k-points): 10 s on 16 vCPUs (Intel Xeon).", "Together these used 7.5 vCPU-minutes."]}}